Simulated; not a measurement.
{"formula": "C14H18N2O", "space_group": "P-1", "property": "band gap under pressure", "method": {"name": "r²SCAN+rVV10, from cells of slightly less and more volume with the shape and atoms relaxed, at 0 K", "program": "dft", "known_error": "In our tests of r²SCAN on nine mostly stiff crystals without moments, the gap's dE/d ln V was on average 1.0 eV from the measured one and its dE/dP 7 meV per GPa, though a soft crystal's error per GPa can be many times that."}, "notes": ["Its molecules, chains or layers are only weakly bound to one another, so the modulus, and any slope per GPa, is rough.", "The remaining notes are on the crystal's structure and ground state.", "In a crystal of molecules, the gap in r²SCAN+rVV10 was typically 35 to 45% narrower than by G₀W₀ in our tests."], "caution": "Some of these results are doubtful; see the notes after them.", "structure": {"cell": {"a": 4.506, "b": 10.692, "c": 12.555, "alpha": 94.95, "beta": 93.28, "gamma": 103.3}, "sites": [["C", "2i", -0.0085, 0.1827, 0.4005], ["C", "2i", 0.0498, 0.3623, 0.8741], ["C", "2i", 0.0948, 0.7095, 0.035], ["C", "2i", 0.0856, 0.8516, 0.05], ["C", "2i", 0.107, 0.7006, 0.2345], ["C", "2i", 0.0995, 0.8431, 0.2514], ["C", "2i", 0.1958, 0.7401, 0.6477], ["C", "2i", 0.2504, 0.6325, 0.5876], ["C", "2i", 0.2376, 0.9167, 0.1588], ["C", "2i", 0.2687, 0.9043, 0.3574], ["C", "2i", 0.3169, 0.7689, 0.7545], ["C", "2i", 0.4224, 0.5554, 0.6332], ["C", "2i", 0.453, 0.4135, 0.2613], ["C", "2i", 0.506, 0.3062, 0.2011], ["H", "2i", 0.0002, 0.3506, 0.7006], ["H", "2i", 0.0173, 0.3358, 0.0429], ["H", "2i", 0.04, 0.4639, 0.8848], ["H", "2i", 0.1376, 0.1483, 0.7455], ["H", "2i", 0.1536, 0.1406, 0.9565], ["H", "2i", 0.1086, 0.2186, 0.4798], ["H", "2i", 0.157, 0.6103, 0.5046], ["H", "2i", 0.2151, 1.0163, 0.1704], ["H", "2i", 0.1969, 0.9035, -0.0141], ["H", "2i", 0.2937, 0.3624, 0.8764], ["H", "2i", 0.3337, 0.7025, 0.0342], ["H", "2i", 0.2685, 0.8507, 0.8013], ["H", "2i", 0.3463, 0.6938, 0.2399], ["H", "2i", 0.3358, 0.0596, 0.4725], ["H", "2i", 0.3135, 0.472, 0.2265], ["H", "2i", 0.4098, 0.2816, 0.1189], ["H", "2i", 0.4833, 0.9198, 0.1619], ["H", "2i", 0.4612, 0.4711, 0.5867], ["O", "2i", 0.4545, 0.8555, 0.4056], ["N", "2i", 0.0223, 0.0771, 0.3503], ["N", "2i", 0.2138, 0.0163, 0.401]], "relaxed_in": "r²SCAN+rVV10", "starting_structure": "a measured one from the Crystallography Open Database"}, "values": {"gap_slope_with_pressure_meV_per_GPa": -98.3, "gap_slope_with_log_volume_eV": 1.07, "least_direct_gap_slope_with_log_volume_eV": 0.98, "hydrostatic_bulk_modulus_GPa": 10.8}, "ground_state": {"method": "r²SCAN+rVV10", "program": "dft", "energy_above_hull_meV_per_atom": 147, "band_gap_eV": 2.94, "magnetic_order": "none"}, "notes_on_the_results": {"notes": ["With 2% less and more volume (steps of 0.02 in ln V), and the shape and atoms relaxed, the pressure changes by +0.24 and −0.20 GPa, which is a bulk modulus of 10.8 GPa. Each 1% of volume changes a by 0.42%, b by 0.28% and c by 0.22%, and the angles too.", "The r²SCAN+rVV10 gap changes by −22 meV when squeezed and by +21 meV when stretched, so dE/d ln V is 1.07 eV and dE/dP is −98.3 meV per GPa.", "The least direct gap changes by −20 meV when squeezed and by +19 meV when stretched, so its dE/d ln V is 0.98 eV and its dE/dP is −90.7 meV per GPa.", "A slope of under 1 eV in the volume is within the method's error, so even its sign is unsure.", "The remaining notes are on the crystal's structure and ground state.", "Its volume ends 8% smaller than in the measured structure from which it began. The calculation leaves out thermal and zero-point expansion."]}, "run_times": {"this_property": ["r²SCAN+rVV10 relaxation in a fixed cell, 11 runs (70 atoms, 81 k-points): from 42 s (8 steps) to 2.7 min (10 steps) on 16 vCPUs, summing to 19 min.", "r²SCAN+rVV10 single point with band energies, 3 runs (70 atoms, 20 k-points, bands at 46 k-points): 22 to 45 s each on 16 vCPUs (Intel Xeon), summing to 1.8 min.", "Together these used 5.7 vCPU-hours."]}}